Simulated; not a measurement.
{"formula": "Mg2Pb", "space_group": "Fm-3m", "property": "the elastic constants, and the bulk, shear and Young's moduli, in HSE06", "method": {"name": "small strains in HSE06, starting from the crystal as relaxed in HSE06", "program": "dft", "run_in": "HSE06", "as_run": ["The DFT code strained the relaxed crystal in HSE06. Its stresses are corrected for a coarse k-mesh by runs of r²SCAN."], "in_general": "The crystal is relaxed in HSE06, with D3 dispersion if its ground state is in HSE06+D3 or has layers, chains or molecules, and strained slightly along each independent direction, in its magnetic order. Each cell's atoms are relaxed on a coarse k-mesh, and r²SCAN's change of stress on a fine one corrects for that, except in magnetic, correlated or nearly gapless insulators. The moduli are Hill's means at 0 K. The DFT code relaxes the crystal and each strained cell's atoms, and gives the stresses. Our own scripts combine them and fit the constants."}, "notes": ["The DFT code strained the relaxed crystal in HSE06. Its stresses are corrected for a coarse k-mesh by runs of r²SCAN."], "values": {"bulk_modulus_in_HSE06_in_GPa": 42, "shear_modulus_in_HSE06_in_GPa": 31, "Young's_modulus_in_HSE06_in_GPa": 75}, "structure": {"cell": {"a": 6.836}, "sites": [["Mg", "8c", 0.25, 0.25, 0.25], ["Pb", "4a", 0, 0, 0]], "relaxed_in": "HSE06", "starting_structure": "a measured one from the Crystallography Open Database"}, "notes_on_the_results": {"notes": ["Elastic constants in GPa (atoms relaxed under strains of about 1%): C₁₁ = 77.7, C₁₂ = 23.5, C₄₄ = 34.7.", "A polycrystal, by Hill's mean: bulk modulus 41.6 GPa, shear modulus 31.5 GPa, Young's modulus 75.4 GPa, Poisson's ratio 0.20.", "Held at the hybrid's lattice and not its own, and with its atoms relaxed, r²SCAN gives a bulk modulus of 41.6 GPa and a shear modulus of 32.7 GPa."]}, "run_times": {"this_calculation": ["r²SCAN relaxation in a fixed cell for the elastic constants (3 atoms, 15×15×15 k-mesh, 1 step): 6 s on 4 vCPUs (Intel Xeon).", "r²SCAN relaxation in a fixed cell for the elastic constants, 2 runs (3 atoms, 15×15×15 k-mesh): 12 s (2 steps) and 17 s (3 steps) on 16 vCPUs (Intel Xeon).", "HSE06 relaxation in a fixed cell for the elastic constants, 2 runs (3 atoms, 5×5×5 k-mesh, 1 step): 9 to 33 s each on 16 vCPUs (Intel Xeon).", "r²SCAN single point for the elastic constants, 4 runs (3 atoms): from 2 s (5×5×5 k-mesh) to 40 s (15×15×15 k-mesh) on 4 vCPUs (Intel Xeon), summing to 60 s.", "Together these used 23 vCPU-minutes."]}}